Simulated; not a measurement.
{"formula": "Zr5In2C3", "space_group": "R-3m", "property": "Bader charges", "method": {"name": "r²SCAN, with Bader's analysis of the density", "program": "our DFT code", "known_error": "In our tests on over 100 crystals, our DFT code's and VASP's mean charges of an element differed by 0.01 e in the median, and by about 0.3 e at most, in perchlorates, where our DFT code's match a calculation with all the electrons."}, "notes": ["Sites are numbered by element in the order of the structure's list, and are given only where an element's atoms differ by 0.05 e or more.", "A Bader charge is not an oxidation state: in a salt it's usually smaller, and in an alloy it also counts how the atoms share the space.", "Our own script averages the atoms' charges, and gives any maximum of the density on a bond between two like atoms of a non-metal or metalloid to those atoms.", "Electrons between the atoms, as in an electride, count as an atom's unless the density has a maximum there."], "values": {"mean_charges_e": {"Zr": 1.69, "In": -0.96, "C": -2.17}, "charges_of_unlike_sites_e": {"Zr1": 1.91, "Zr2": 1.6, "Zr3": 1.66, "C1": -2.24, "C2": -2.14}, "mean_basin_volumes_Å3": {"Zr": 14.0, "In": 29.4, "C": 14.9}}, "structure": {"cell": {"a": 3.364, "c": 53.093}, "sites": [["Zr", "3a", 0, 0, 0], ["Zr", "6c", 0, 0, 0.1901], ["Zr", "6c", 0, 0, 0.2849], ["In", "6c", 0, 0, 0.096], ["C", "3b", 0, 0, 0.5], ["C", "6c", 0, 0, 0.36]], "relaxed_in": "r²SCAN", "starting_structure": "a calculated one, made by putting other elements into a structure from the Materials Project or the Crystallography Open Database and relaxing it with the learned potential PET-OMat"}, "ground_state": {"method": "r²SCAN", "program": "our DFT code", "energy_above_hull_meV_per_atom": 0, "magnetic_order": "none"}, "run_times": {"this_property": ["Our DFT code, r²SCAN single point with Bader charges (10 atoms, 529 k-points): 31 s on 4 vCPUs (AMD EPYC)."]}}